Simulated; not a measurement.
{"formula": "Rh5CuZn2B2", "space_group": "P4/mbm", "property": "optical response and colour of a metal", "method": {"name": "r²SCAN", "program": "dft", "known_error": "In our tests on 21 metals, its reflectance near 633 nm missed the measured one by 4 percentage points in the median, but by 19 to 28 in copper, TiN and AuAl₂, and in an earlier test by 38 in VN."}, "notes": ["The spectrum is that of independent particles, without local fields or spin–orbit coupling. The free electrons' damping isn't calculated, but taken as 0.1 eV. The transitions between bands are smeared by 0.1 eV, and their lifetimes, which would smooth peaks and dips, are left out.", "A reflectance is a flat surface's at normal incidence, and the colour is that of its mirror reflection in daylight. They and ε are means over polarisations. The film is free-standing and has that mean ε, and the sunlight is AM1.5G. The sphere is far smaller than the wavelength, and a value for a range is a mean over photon energy.", "The lowest plasmon is taken as the first energy at which ε₁ rises through zero with an ε₂ under 2, or under 5 if that zero is sharp. The strongest peak of energy loss can lie far higher. Over 8 eV ε₁ often grazes zero, so the plasmon can be many eV wide, and another zero could have counted. Its energy hasn't been tested against measurement."], "values": {"unscreened_plasma_energy_of_free_electrons_eV": 4.64, "least_unscreened_plasma_energy_over_polarisations_eV": 2.64, "polarisation_of_plasmon_and_onset": "along c", "lowest_plasmon_eV": 15.77, "interband_onset_eV": null, "reflectance_percent": {"450 nm": 50, "550 nm": 52, "633 nm": 54, "650 nm": 55}, "permittivity_at_633_nm": {"ε1": -2.1, "ε2": 17}, "interband_ε2": {"0.5 eV": 60, "0.75 eV": 47, "1 eV": 33, "1.25 eV": 27, "1.5 eV": 22, "2 eV": 17, "3 eV": 12, "5 eV": 7.8}, "plasmonic_quality_−ε1/ε2_at_633_nm": 0.12, "colour_CIELAB": {"L*": 77, "a*": 1, "b*": 3, "C*": 3}, "sunlight_absorbed_by_an_opaque_piece_percent": 39, "daylight_through_a_10_nm_film_percent": 27, "width_of_hyperbolic_range_eV": 0.0, "absorption_of_a_small_sphere_in_water_um2_per_um3": {"400 to 700 nm": 18, "700 to 1350 nm": 5.2}, "mean_interband_ε2_from_800_to_2500_nm": 36}, "structure": {"cell": {"a": 9.248, "c": 2.842}, "sites": [["Rh", "2c", 0, 0.5, 0.5], ["Rh", "8j", 0.0723, 0.2142, 0.5], ["Cu", "2a", 0, 0, 0], ["Zn", "4g", 0.1772, 0.6772, 0], ["B", "4g", 0.3711, 0.8711, 0]], "relaxed_in": "r²SCAN", "starting_structure": "a calculated one from the Alexandria database"}, "ground_state": {"method": "r²SCAN", "program": "dft", "energy_above_hull_meV_per_atom": 36, "magnetic_order": "none"}, "notes_on_the_results": {"notes": ["The free electrons' plasma energy is 4.64 eV (2.6 across c and 7.1 along c). The plasmon is given for light polarised along c, where the crystal conducts best. That polarisation's ε₁ first rises through zero at 2.94 eV, but with an ε₂ of 11 that is too damped to count as a plasmon. The lowest zero that is sharp, or has little loss, is the plasmon at 15.77 eV.", "For light polarised along c, the ε₂ of the transitions between bands is already over 1 at 0.3 eV, the lowest energy that is looked at, so no onset is given. A clear window, in which it stays under 1 just above the plasmon, is looked for only where the plasmon lies under 5 eV.", "At 633 nm, depending on the polarisation, it reflects 55% across c and 51% along c, a contrast of 5 points by the unrounded values.", "The absorption of a small sphere of it in water has no strong, clear peak between 0.5 and 5 eV, but rises to 55 μm² per μm³ by 5 eV. The sphere's plasmon needs ε₁ near −3.5 and a small ε₂.", "From 4.89 eV to 6.28 eV, ε₁ is negative for one polarisation and positive for another, and that is the widest of several such stretches. But to count as hyperbolic it has to be larger in size than ε₂ in both, and no such range is 0.05 eV wide. Within that stretch it comes nearest at 5.96 eV, where ε is 0.71 + 6.4i across c and −0.87 + 6.4i along c."]}, "run_times": {"this_property": ["r²SCAN single point with independent-particle optics (20 atoms, 256 k-points, 266 bands, k·p interpolation between the k-points): 6.7 min on 4 vCPUs (Intel Xeon)."]}}